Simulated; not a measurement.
{"formula": "Li2CuSiS4", "space_group": "Pmn2_1", "property": "band gap", "method": {"name": "HSE06, without phonons or spin–orbit coupling", "program": "dft", "known_error": "In our tests on 44 magnetic insulators of 3d metals, HSE06 missed the measured gap, mostly an edge of absorption, by 0.7 eV on average, and was usually too wide."}, "notes": ["Whether the gap is direct is judged in the zone of the magnetic cell, which is twice as large as the crystal's primitive cell and folds its bands.", "The remaining notes are on the crystal's structure and ground state.", "r²SCAN can choose the wrong magnetic order, or give one to a crystal that really has none."], "caution": "The crystal's structure or ground state is in some doubt; see the notes after the results.", "structure": {"cell": {"a": 7.488, "b": 6.461, "c": 6.299}, "sites": [["Li", "4b", 0.2556, 0.1695, 0], ["Cu", "2a", 0, 0.341, 0.496], ["Si", "2a", 0, 0.6441, 0.9905], ["S", "2a", 0, 0.3397, 0.8693], ["S", "2a", 0, 0.6475, 0.3298], ["S", "4b", 0.2331, 0.8056, 0.885]], "relaxed_in": "r²SCAN", "starting_structure": "a calculated one from the Alexandria database"}, "values": {"band_gap_eV": 1.22, "gap_type": "indirect", "least_direct_gap_eV": 1.27, "sizes_of_the_largest_moments_within_atomic_spheres_μB": {"Cu": 0.51, "S": 0.1}}, "ground_state": {"method": "r²SCAN", "program": "dft", "energy_above_hull_meV_per_atom": 69, "band_gap_eV": 0.16, "magnetic_order": "antiferromagnetic", "kind_of_order_is_decided_in_this_method": false}, "notes_on_the_results": {"notes": ["The remaining notes are on the crystal's structure and ground state.", "Calculated moments can open a gap as narrow as this crystal's in one that is really a metal, as r²SCAN's do in TaSe₂, though a real gap may also be wider."]}, "run_times": {"this_property": ["HSE06 single point with band energies, 2 runs (32 atoms, 18 k-points, spin-polarised): 61 s (bands at 5 k-points) and 79 s (bands at 6 k-points) on 32 vCPUs (Intel Xeon)."]}}